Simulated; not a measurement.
{"formula": "BiMgGa2O6", "space_group": "C2/c", "property": "band gap", "method": {"name": "HSE06, without phonons or spin–orbit coupling, but for the values that name the coupling", "program": "dft", "known_error": "We have no test on such magnets, and in our tests on 44 magnetic insulators of 3d metals HSE06 missed the measured gap by 0.7 eV on average."}, "notes": ["Whether the gap is direct is judged in the zone of the magnetic cell, which is twice as large as the crystal's primitive cell and folds its bands.", "That is with the moments along c, and is only an estimate, since a magnet's band edges may be other states in the two methods.", "The remaining notes are on the crystal's structure and ground state.", "r²SCAN can choose the wrong magnetic order, or give one to a crystal that really has none."], "caution": "The crystal's structure or ground state is in some doubt; see the notes after the results.", "structure": {"cell": {"a": 9.821, "b": 9.445, "c": 5.472, "beta": 99.78}, "sites": [["Bi", "4e", 0, 0.1087, 0.25], ["Mg", "4e", 0, 0.7083, 0.25], ["Ga", "8f", 0.1871, 0.4152, 0.3042], ["O", "8f", 0.1122, 0.2688, 0.1029], ["O", "8f", 0.1187, 0.1012, 0.6383], ["O", "8f", 0.1396, 0.4241, 0.6166]], "relaxed_in": "r²SCAN", "starting_structure": "a calculated one from the Alexandria database"}, "values": {"band_gap_eV": 0.81, "gap_type": "indirect", "least_direct_gap_eV": 0.89, "band_gap_with_spin_orbit_eV": 0.81, "sizes_of_the_largest_moments_within_atomic_spheres_μB": {"O": 0.23, "Bi": 0.11}}, "ground_state": {"method": "r²SCAN", "program": "dft", "energy_above_hull_meV_per_atom": 118, "band_gap_eV": 0.17, "band_gap_with_spin_orbit_eV": 0.17, "magnetic_order": "antiferromagnetic"}, "notes_on_the_results": {"notes": ["Spin–orbit coupling doesn't change the gap in r²SCAN on this structure, and so is taken not to change HSE06's.", "The coupling changes the ground state's gap by at most a third, and on average narrows its direct gaps by under a third of the least one, so the bands are taken not to be inverted by it.", "The remaining notes are on the crystal's structure and ground state.", "The ground state's band edges weren't searched for again with spin–orbit coupling, so its gap with that may be too wide.", "By the formula's charges, its Bi has a partly filled s shell, so in the real crystal those ions may split into two valences, and have no moments. In our tests the lowest forms of BaBiO₃, SrBiO₃ and BiO₂ had two Bi sites and no moments."]}, "run_times": {"this_property": ["HSE06 single point with band energies, 2 runs (40 atoms, 16 k-points, spin-polarised): 63 s (bands at 4 k-points) and 80 s (bands at 5 k-points) on 32 vCPUs (AMD EPYC)."]}}